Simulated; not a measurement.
{"film": "amorphous In–Zn oxide (In:Zn = 1:3)", "atoms_in_a_cell": {"In": 18, "Zn": 54, "O": 81}, "method": "Plane-wave PAW calculations in our DFT code, on periodic amorphous cells of about 72 metal atoms, which a learned potential quenched and r²SCAN relaxed. The other methods are single points there, and the nuclei are at rest. DD-PBE0 has 1/ε∞ of exact exchange, and HISS is a double range-separated hybrid. DD-RSH-CAM has Thomas and Fermi's range here, counting the d shells, which isn't fitted to ε(q) as the published method's is. In the gaps that share is 0.252 and that range 1.29 Å⁻¹, while for ε∞ DD-PBE0's share is 1.11 over r²SCAN's ε∞ of the cell. The structures are from the one k-point (¼, ¼, ¼), and the levels and masses from a 2×2×2 mesh that includes Γ. Permittivities are by perturbation theory, with the field on a shifted 2×2×2 mesh. The middle of the smooth cutoff is at 540 eV, or 510 in the hybrids and 570 in TASK, and the ageing's trials were at 330.", "film's_making": "The film is modelled by 7 cubic, periodic and stoichiometric cells of 153 atoms, with no surface and no hydrogen of their own. A learned potential cooled each from a melt, at 30 K/ps from 1,900 to 700 K, at no pressure. Most compositions were cooled more slowly, but those like this one then tend to crystallise. 3 more of this film's cells were dropped for beginning to crystallise. r²SCAN relaxed the cells to zero pressure, though a cube keeps a shear stress of about 1 GPa, and aged them: it put a vacancy (neutral, and +2) or a proton at each O, or a hydride beside each metal atom, relaxed, undid that and relaxed again, and kept any form that was over 0.04 eV lower with no O–O or metal–metal bond. A wider search can still find lower ones. A sputtered or ALD film isn't made so, and its structure may differ.", "definitions": "The gap is from the highest filled level to the lowest empty one. The former is a localised tail state, so it isn't a Tauc gap. An edge's zero is the electrostatic potential within 0.5 Å of the O nuclei, less the free atom's, as a mean. It depends on the PAW datasets, so only changes between films in one method mean anything. Those aren't band offsets, since the zero moves with O's neighbours, as a core level does. The mass is the mean of three at the conduction band's minimum, with no carriers. The ions' part is harmonic and at fixed strain, and one soft mode can raise it greatly, so a film's is its cells' median. A metal atom is bonded to each O within 2.65 Å for In, 2.4 for Ga and 2.5 for Zn. The number of atoms that a state is spread over is the inverse of the sum of their shares' squares. Bragg strength is the mean of the three largest |⟨exp(ik·r)⟩|², and crystal-like atoms are counted by Steinhardt's q₆, each for the more ordered of the cations and the anions. A cell that passed 0.35 or 25% was dropped.", "known_errors": "In one cell of InGaZnO₄, Γ alone gave gaps within 0.05 eV (1.1%) of this mesh's in r²SCAN, TASK, HSE06, PBE0, DD-RSH-CAM and G₀W₀, and finer meshes raised r²SCAN's ε∞ by 0.4%. G₀W₀'s gap there, at Γ, was 21% wider from HSE06 than from r²SCAN. Before any ageing, eight cells of InGaZnO₄ that were three times as large had mean gaps at Γ 11 ± 4% narrower in r²SCAN and 7 ± 2% in HSE06 than eight of this size (with standard errors). So the gap isn't converged in size, probably since a larger cell holds a deeper tail state. In r²SCAN those cells were 1.3 ± 0.8% denser, and their mean bonds 0.1 to 0.2% longer. For ten cells drawn at random across the films, r²SCAN in VASP (at 600 eV, with its own PAW datasets) gave gaps at Γ 1.2 to 2.7% narrower than our DFT code's, and pressures of 0.8 to 1.1 GPa, which our DFT code's stiffnesses turn into 0.8 to 1.2% more volume. With harder datasets, at 750 eV and Γ alone, one of them had −0.6 GPa.", "lab_check": "Against measured films, r²SCAN's densities of InGaZnO₄, In₂O₃ and Ga₂O₃ were 2.3% off and the peaks of six bond lengths 0.9% (root mean squares), within our bars of 5 and 2%. Ten measured gaps, of eight compositions from In:Ga:Zn 1:0:1 to Ga₂O₃, were compared with the nearest of ours. On average HSE06's were 21% too narrow, which misses our bar of 15%, r²SCAN's 56%, TASK's 25% and those of G₀W₀ on r²SCAN 6%, while HISS's were 8% too wide, DD-PBE0's 9% and DD-RSH-CAM's 34%. A measured gap is an extrapolated onset, which leaves out the tail states that set these. HSE06's changes with composition were off by 18% of the measured changes (0.14 eV), within our bar of 50%. With no bar set, for InGaZnO₄ and Ga₂O₃ the root of DD-PBE0's ε∞ was 3 to 5% under the refractive index at 620 to 980 nm, and that ε∞ with the ions' part was 1 and 10% over the static permittivity. The masses and edges weren't checked.", "network_in_r²SCAN": {"percent_of_atoms_by_their_number_of_bonds": {"In": {"4": 4, "5": 50, "6": 46}, "Zn": {"3": 2, "4": 83, "5": 14, "6": 0}, "O": {"3": 8, "4": 87, "5": 4}}, "bonds'_quartiles_Å": {"In–O": [2.116, 2.161, 2.222], "Zn–O": [1.951, 1.989, 2.04]}, "percent_of_linked_polyhedra_that_share": {"a corner": 83, "an edge": 17, "a face": 0}, "radius_of_a_cell's_widest_void_to_the_nuclei_Å": 2.5, "Bragg_strength": 0.21, "percent_of_crystal-like_atoms": 5, "mean_Bader_charges_e": {"In": 1.91, "Zn": 1.29, "O": -1.28}}, "edge_states_in_HSE06": {"highest_filled": {"atoms_that_it_is_spread_over": 20, "percent_on": {"In": 1, "Zn": 19, "O": 80}}, "lowest_empty": {"atoms_that_it_is_spread_over": 141, "percent_on": {"In": 18, "Zn": 36, "O": 46}}}, "warnings_on_these_values": ["permittivities: soft_polar_mode (in 7 of 7 cells)"], "values": {"gap, in eV": {"mean": {"r²SCAN": 0.94, "TASK": 1.8, "HSE06": 2.06, "HISS": 2.94, "DD-PBE0": 2.76, "DD-RSH-CAM": 3.62, "G₀W₀ on r²SCAN": 2.39}, "standard_deviation_over_cells": {"r²SCAN": 0.07, "TASK": 0.08, "HSE06": 0.08, "HISS": 0.08, "DD-PBE0": 0.08, "DD-RSH-CAM": 0.09, "G₀W₀ on r²SCAN": 0.11}}, "valence edge against a reference at the O atoms, in eV": {"mean": {"r²SCAN": -10.04, "TASK": -10.53, "HSE06": -10.89, "HISS": -11.91, "DD-PBE0": -11.32, "DD-RSH-CAM": -12.22}, "standard_deviation_over_cells": {"r²SCAN": 0.05, "TASK": 0.06, "HSE06": 0.06, "HISS": 0.06, "DD-PBE0": 0.06, "DD-RSH-CAM": 0.07}}, "conduction edge against a reference at the O atoms, in eV": {"mean": {"r²SCAN": -9.1, "TASK": -8.73, "HSE06": -8.84, "HISS": -8.96, "DD-PBE0": -8.55, "DD-RSH-CAM": -8.6}, "standard_deviation_over_cells": {"r²SCAN": 0.03, "TASK": 0.04, "HSE06": 0.03, "HISS": 0.03, "DD-PBE0": 0.03, "DD-RSH-CAM": 0.03}}, "electron's effective mass, in m₀": {"mean": {"r²SCAN": 0.194, "TASK": 0.255, "HSE06": 0.234}, "standard_deviation_over_cells": {"r²SCAN": 0.004, "TASK": 0.005, "HSE06": 0.004}}, "optical permittivity ε∞": {"mean": {"r²SCAN": 4.53, "DD-PBE0": 3.97}, "standard_deviation_over_cells": {"r²SCAN": 0.05, "DD-PBE0": 0.06}}, "ions' part of the static permittivity": {"median": {"r²SCAN": 9.3}, "standard_deviation_over_cells": {"r²SCAN": 0.9}}, "density, in g/cm³": {"mean": {"r²SCAN": 6.03}, "standard_deviation_over_cells": {"r²SCAN": 0.09}}, "mean In–O bond, in Å": {"mean": {"r²SCAN": 2.179}, "standard_deviation_over_cells": {"r²SCAN": 0.003}}, "mean Zn–O bond, in Å": {"mean": {"r²SCAN": 2.006}, "standard_deviation_over_cells": {"r²SCAN": 0.011}}, "mean number of bonds of In": {"mean": {"r²SCAN": 5.42}, "standard_deviation_over_cells": {"r²SCAN": 0.05}}, "mean number of bonds of Zn": {"mean": {"r²SCAN": 4.13}, "standard_deviation_over_cells": {"r²SCAN": 0.08}}, "mean number of bonds of O": {"mean": {"r²SCAN": 3.96}, "standard_deviation_over_cells": {"r²SCAN": 0.05}}}, "ageing_in_r²SCAN": {"trials": 2941, "of_which_lowered_the_cell": 25, "lower_forms_taken": 17, "each_cell's_fall_in_energy_eV": [0.0, 0.0, 0.3, 0.16, 0.0, 2.88, 0.0], "like_trials_afterwards_at_random_sites": 168, "falls_of_over_0.04_eV_in_those": []}, "note_on_the_runs": "A run of the ageing, or of its test, holds dozens to hundreds of relaxations, of which only the longest gives the steps and atoms below. A figure in a warning there is one run's.", "run_times": ["anneals by molecular dynamics, and relaxations with a learned potential, and not DFT, 10 runs (153 atoms): 109 to 1,010 s each on one shared H100.", "r²SCAN relaxation of the atoms and the volume, in our DFT code, 7 runs (153 atoms): 23 to 35 s each on 16 vCPUs (AMD EPYC).", "r²SCAN relaxations that age the cell, in our DFT code, 9 runs (152 to 154 atoms): 554 to 1,212 s each on one H200.", "permittivities by perturbation theory, in r²SCAN and then DD-PBE0, in our DFT code, 7 runs (153 atoms): 126 to 143 s each on one H200.", "single points in r²SCAN, TASK, HSE06, HISS, DD-PBE0, DD-RSH-CAM, with the search for lower states, in our DFT code, 7 runs (153 atoms): 134 to 158 s each on one H200.", "G₀W₀ on r²SCAN, in our DFT code, 7 runs (153 atoms): 34 to 41 s each on one H200.", "effective masses by perturbation theory, in r²SCAN, TASK and HSE06, in our DFT code, 7 runs (153 atoms): 19 to 29 s each on one H200.", "r²SCAN relaxations that test the cell's ageing, in our DFT code, 7 runs (152 atoms): 67 to 90 s each on one H200.", "r²SCAN relaxation of the atoms and the volume, in our DFT code, 4 runs (153 atoms): 8 to 12 s each on one H200."]}